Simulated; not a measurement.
{"formula": "NaInSi2O6", "space_group": "C2/c", "property": "Bader charges", "method": {"name": "r²SCAN, with Bader's analysis of the density", "program": "our DFT code", "known_error": "In our tests on over 100 crystals, our DFT code's and VASP's mean charges of an element differed by 0.01 e in the median, and by about 0.3 e at most, in perchlorates, where our DFT code's match a calculation with all the electrons."}, "notes": ["Sites are numbered by element in the order of the structure's list, and are given only where an element's atoms differ by 0.05 e or more.", "A Bader charge is not an oxidation state: in a salt it's usually smaller, and in an alloy it also counts how the atoms share the space.", "Our own script averages the atoms' charges, and gives any maximum of the density on a bond between two like atoms of a non-metal or metalloid to those atoms.", "The remaining notes are on the crystal's structure and ground state.", "The gap in r²SCAN is typically 20 to 30% too narrow, by our tests."], "structure": {"cell": {"a": 9.934, "b": 9.136, "c": 5.382, "beta": 107.46}, "sites": [["Na", "4e", 0, 0.198, 0.25], ["In", "4e", 0, 0.605, 0.25], ["Si", "8f", 0.208, 0.0864, 0.7497], ["O", "8f", 0.1198, 0.4196, 0.1538], ["O", "8f", 0.1425, 0.2455, 0.6792], ["O", "8f", 0.1509, 0.011, 0.9783]], "relaxed_in": "r²SCAN", "starting_structure": "a calculated one from the Materials Project"}, "values": {"mean_charges_e": {"Na": 0.89, "In": 2.06, "Si": 3.33, "O": -1.6}, "charges_of_unlike_sites_e": {"O1": -1.53, "O2": -1.57, "O3": -1.7}, "mean_basin_volumes_Å3": {"Na": 8.3, "In": 11.2, "Si": 2.8, "O": 15.2}}, "ground_state": {"method": "r²SCAN", "program": "our DFT code", "energy_above_hull_meV_per_atom": 0, "magnetic_order": "none"}, "run_times": {"this_property": ["Our DFT code, r²SCAN single point with Bader charges (20 atoms, 168 k-points): 13 s on 16 vCPUs (AMD EPYC)."]}}